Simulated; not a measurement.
{"material": "amorphous C₅₅H₃₅Si₁₀ at 2.283 g/cm³", "nominal_atomic_percent": {"C": 55.0, "H": 35.0, "Si": 10.0}, "how_its_cells_were_made": "Learned potentials (NEPs) cooled 6 melts of about 132 atoms (starting temperature 4000 K) at 8.8 to 35 K/ps, at the stated density. Of several coolings of each, the amorphous one of lowest energy was annealed by the learned potential PET-MAD. The amorphous ones were 6 from NEP89. VASP, in r²SCAN+rVV10 without spin, then relaxed each glass's atoms at 0 K. Springs hindered gas molecules from forming while it was hot. The density is an input. So fast a quench leaves far more dangling bonds than a real film has, and the composition may really crystallise or unmix.", "cells": 6, "density": {"method": "It's an input.", "g_per_cm3": 2.28}, "pressure": {"method": "The static pressure at that density, in r²SCAN+rVV10 by our DFT code.", "known_error": "It was within 1.5 GPa of VASP's in 19 films. It depends on the quench, and isn't a prediction of a deposited film's stress.", "caution": "Some of these results are doubtful; see the notes after them.", "gpa": 10.5, "notes_on_the_results": {"caution": ["At this density the quenched network is strongly compressed, so the values below aren't those of a film that is free of stress."]}}, "thermal_conductivity": {"method": "Calculated by the harmonic theory of Allen and Feldman, in r²SCAN+rVV10 without spin, by our plane-wave PAW DFT code. That relaxed each cell's atoms again at its volume, to 0.003 eV/Å, and found its force constants by perturbation theory, at 500 eV and the k-point (¼, ¼, ¼). They were interpolated to 4×4×4 wavevectors. The long-ranged forces of the Born charges are left out in every cell, and the levels there are smeared by 0.05 eV. A mode's diffusivity sums its couplings to the others by the heat flux, and we gave that sum's delta function a Gaussian's standard deviation of 2.3 to 2.4 meV, which is four spacings of the lower half of the modes. The modes have Bose–Einstein statistics, and the structure is frozen at every temperature. Anharmonicity, the long free paths of sound waves, any electrons' heat and a film's interfaces are left out.", "known_error": "It failed its check, and can read far too low. For 17 films of silicon nitride, silicon and carbon at room temperature, it gave a median 0.7 of the measured value, and 0.4 to 1.0 for eight in ten. It told them apart no better than one constant does. Hydrogenated silicon came out at a third of the measured value, and a bulk diamond-like carbon at under a tenth. Three carbon films read 0.8 to 1.5 at room temperature, and 0.4 to 0.9 at 100 K.", "numerical_tests": "In tests on ten networks' cells, more k-points moved the value at 300 K by 1% or less, and the Born charges' forces by up to 3%. Twice the atoms raised silicon's by 11%. VASP's force constants, with our own sum, agreed within about 1% in one cell.", "cautions": ["Some of these results are doubtful; see the notes after them."], "at_300_k_w_per_m_k": 1.06, "its_standard_error_over_the_cells": 0.02, "by_cell_at_300_k_w_per_m_k": {"1": 1.04, "2": 1.11, "3": 1.06, "4": 1.0, "5": 1.03, "6": 1.11}, "thermal_diffusivity_at_300_k_mm2_per_s": 0.529, "by_temperature_w_per_m_k": {"100 K": 0.386, "150 K": 0.613, "200 K": 0.798, "250 K": 0.944, "300 K": 1.06, "400 K": 1.22, "500 K": 1.33, "600 K": 1.4}, "notes_on_the_results": {"cautions": ["In cells 1, 3, 4, 5 and 6, halving or doubling the Gaussian changes the value at 100 K by 10 to 16%.", "Cell 1: Its response to a field was very uneven, or off by over 10% by the program's estimate, so it was run again without the field."]}}, "minimum_thermal_conductivity": {"method": "Cahill and Pohl's formula, for comparison, with the speeds of sound from Voigt's averages of VASP's r²SCAN+rVV10 elastic constants. For those a learned potential proposed how the ions follow a strain.", "known_error": "For 17 films, the value at 300 K was a median 0.75 of the measured one, and 0.55 to 1.5 for eight in ten. It told them apart no better than one constant does.", "longitudinal_and_transverse_speeds_km_per_s": [10.5, 5.84], "at_300_k_w_per_m_k": 1.9, "at_high_temperature_w_per_m_k": 3.3}, "thermodynamics": {"method": "Our harmonic sums over the same r²SCAN+rVV10 modes of our DFT code, at constant volume.", "known_error": "They weren't checked against measurements. They leave out anharmonicity, expansion, the glass transition and the configurational entropy.", "heat_capacity_j_per_g_k": {"100 K": 0.188, "150 K": 0.36, "200 K": 0.536, "250 K": 0.709, "300 K": 0.876, "400 K": 1.17, "500 K": 1.41, "600 K": 1.6}, "vibrational_entropy_at_300_k_j_per_k_and_mole_of_atoms": 5.93, "zero_point_energy_mev_per_atom": 204.0}, "vibrations": {"method": "Our sums over the same harmonic r²SCAN+rVV10 modes and Allen–Feldman diffusivities of our DFT code, with the cells pooled. A participation ratio is 1 where all atoms share a mode's energy equally.", "known_error": "They weren't checked against measurements. In four cells of various glasses, VASP's wavenumbers agreed within about 5 cm⁻¹ (root mean square). So small a cell describes the lowest band poorly, and overstates a localised mode's participation ratio.", "columns": ["per cent of the modes", "their mean diffusivity in mm²/s", "per cent of the conductivity at 300 K", "their mean participation ratio at Γ"], "by_wavenumber_per_cm": {"0 to 200": [4.7, 1.144, 28.6, 0.25], "200 to 400": [12.6, 0.645, 37.9, 0.31], "400 to 600": [12.5, 0.452, 19.9, 0.34], "600 to 800": [12.6, 0.314, 9.3, 0.31], "800 to 1000": [10.9, 0.167, 2.7, 0.2], "1000 to 1200": [12.1, 0.112, 1.1, 0.19], "1200 to 1400": [13.4, 0.075, 0.4, 0.15], "1400 to 1600": [7.9, 0.03, 0.1, 0.07], "1600 to 1800": [1.6, 0.009, 0.0, 0.03], "1800 to 2000": [0.1, 0.0, 0.0, 0.01], "2000 to 2200": [0.3, 0.0, 0.0, 0.01], "2200 to 2400": [0.3, 0.004, 0.0, 0.01], "2600 to 2800": [0.2, 0.0, 0.0, 0.01], "2800 to 3000": [1.6, 0.001, 0.0, 0.01], "3000 to 3200": [7.5, 0.003, 0.0, 0.02], "3200 to 3400": [1.7, 0.001, 0.0, 0.01]}}, "run_times": ["r²SCAN+rVV10 relaxation, perturbation theory with a field and Allen–Feldman sums in our DFT code (131 atoms): 595 s on 16 vCPUs (AMD EPYC).", "r²SCAN+rVV10 relaxation, perturbation theory and Allen–Feldman sums in our DFT code, 6 runs (131 to 133 atoms): 498 to 617 s each on 16 vCPUs (AMD EPYC)."]}